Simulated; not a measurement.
{"formula": "YbPd2SiP", "space_group": "I4mm", "property": "electric field gradients and quadrupole couplings", "method": {"name": "r²SCAN", "program": "dft", "known_error": "In our tests on 74 crystals, 83 quadrupole couplings of various elements lay typically 10% from the measured ones, and within 25% four times in five, though small ones can be far off."}, "notes": ["The gradients are for atoms at rest. Vzz is the tensor's principal value of largest size.", "Spin–orbit coupling is left out, which can move the gradients at and beside Yb. In our tests it moved some heavy elements' by next to nothing, and Bi's in Bi₂Se₃ by over half.", "The remaining notes are on the crystal's structure and ground state.", "r²SCAN binds trivalent Yb too weakly, by about 0.6 eV for each Yb atom beyond its usual error, and divalent YbCl₂ by 0.4, in our tests against measurement. It also puts Yb's filled 4f levels too high, which narrows the gap of a compound of divalent Yb or closes it."], "caution": "Some of these results are doubtful; see the notes after them.", "structure": {"cell": {"a": 4.084, "c": 9.95}, "sites": [["Yb", "2a", 0, 0, 0], ["Pd", "4b", 0, 0.5, 0.2493], ["Si", "2a", 0, 0, 0.3811], ["P", "2a", 0, 0, 0.6043]], "relaxed_in": "r²SCAN", "starting_structure": "a calculated one from the Open Quantum Materials Database"}, "values": {"sites": {"Yb": {"Vzz_1e21_V_per_m2": null}, "Pd": {"Vzz_1e21_V_per_m2": null}, "Si": {"Vzz_1e21_V_per_m2": 0.48, "asymmetry": 0.0}, "P": {"Vzz_1e21_V_per_m2": 2.39, "asymmetry": 0.0, "Vzz_axis": "along c (towards a neighbouring Si)"}}}, "ground_state": {"method": "r²SCAN", "program": "dft", "energy_above_hull_meV_per_atom": 9, "magnetic_order": "none"}, "notes_on_the_results": {"notes": ["In 10²¹ V/m², Vzz comes out as −0.87 (asymmetry 0.00) at Yb. That isn't given as a value, since the f shell may be partly filled, and this calculation can't be relied on for which of its orbitals are filled.", "In 10²¹ V/m², Vzz comes out as −2.0 (asymmetry 0.00) at Pd. That isn't given as a value, since it's what is left of large parts that cancel, on which our codes have disagreed.", "By Löwdin's projections, P's p orbital along the axis of Vzz holds 1.13 electrons, and the two across it 1.30 each on average. These counts move charge from anions to cations, so they compare only between sites with like neighbours, and to about 0.03 electron. In our tests an imbalance of under 0.2 electron followed the gradient poorly.", "At Si, a coarser mesh of k-points may change the gradient by up to a quarter, or by 0.04 × 10²¹ V/m² where it is small.", "The remaining notes are on the crystal's structure and ground state.", "Spin–orbit coupling takes the ground state's density of states at the Fermi level from 0.63 to 1.12 per eV per atom. So large a change may come from a sharp peak, and is then unreliable."]}, "run_times": {"this_property": ["r²SCAN single point with electric field gradients, 2 runs (5 atoms): 56 s (2,304 k-points) and 92 s (4,800 k-points) on 4 vCPUs (Intel Xeon).", "r²SCAN single point (5 atoms, 1,152 k-points): 33 s on 4 vCPUs (Intel Xeon).", "Together these used 12 vCPU-minutes."]}}